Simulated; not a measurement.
{"formula": "AgCoO2", "space_group": "P6_3/mmc", "property": "point defect", "of": {"defect": "F on O's site"}, "method": {"name": "r²SCAN supercell at one k-point, searched from several starting structures in PBEsol, corrected for its size, and set against HSE06's band edges", "program": "VASP 6.6.1, with our DFT code for the band edges and the permittivity, and pydefect 0.10.1 for the correction"}, "notes": ["Charges from +1 to −1 were calculated, in a supercell of 96 atoms whose images lie 9.9 Å apart. There, at one mean-value k-point, away from Γ, VASP relaxed ten defect structures with PBEsol, and then, with r²SCAN, the best at each charge that the defect held. A relaxation stops, often at its first step in the second functional, once it is predicted to gain under 4 meV more in the first or 8 meV in the second, and that gain is counted. One that runs out of steps may have up to 50 meV left. The size correction (after Kumagai and Oba) uses a static permittivity of 11.3 to 13.0 by axis.", "Only the nearest neighbours are listed, so longer bonds may be left out. The host's Co may turn high-spin beside a defect, which wasn't sought, so lower states may have been missed. HSE06 may make the gap of a non-magnetic compound of Co far too wide, as it does pyrite's by over 1 eV, so levels may lie nearer one edge or both than is given. The edges' error also passes into the formation energies of charged states, and of those with a shallow or localised carrier.", "The remaining notes are on the crystal's structure and ground state.", "r²SCAN puts Cu's and Ag's filled d levels too high, so such a compound's gap is typically 0.8 to 1.5 eV too narrow, and can close."], "caution": "Some of these results are doubtful; see the notes after them.", "values": {"host_band_gap_eV": 2.76, "stable_charges": [1, 0], "further_charges_may_be_stable": true, "transition_levels": [{"charges": "+1/0", "above_valence_band_eV": null, "below_conduction_band_eV": null}], "formation_energy_with_fermi_level_at_valence_band_top_eV": {"+1": -0.37, "0": null}, "formation_energy_with_fermi_level_in_mid_gap_eV": 1.02, "growth_for_these_energies": {"favours_the_defect": "most", "chemical_potentials_from_elements_at_0_K_eV": {"F": -2.54, "O": -1.17}, "in_equilibrium_with": ["elemental Ag", "solid CoF₂ from the Materials Project"]}, "unpaired_electrons": {"+1": 0, "0": 1}}, "structure": {"cell": {"a": 2.859, "c": 12.282}, "sites": [["Ag", "2c", "1/3", "2/3", 0.25], ["Co", "2a", 0, 0, 0], ["O", "4f", "1/3", "2/3", 0.0778]], "relaxed_in": "r²SCAN", "starting_structure": "a calculated one from the Materials Project"}, "ground_state": {"method": "r²SCAN", "program": "our DFT code", "energy_above_hull_meV_per_atom": 0, "magnetic_order": "none"}, "notes_on_the_results": {"notes": ["Aligned by the mean electrostatic potential, HSE06's valence-band top lies 1.18 eV below r²SCAN's, and its conduction-band bottom 0.53 eV above r²SCAN's, whose gap is 1.06 eV with the supercell's settings. Unless it is said below, a deep level stays put while those edges move, so its depth changes by that edge's shift.", "At a charge of 0 the electron has a wide orbital made of the band's own states, so that electron's energy is counted from the conduction-band bottom, and moves with it from r²SCAN to HSE06. It isn't clear whether one of its orbitals shifts with a band edge from r²SCAN to HSE06, which leaves its donor level (between 0.07 and 0.60 eV below the conduction-band bottom) unsettled.", "At a charge of +1, it has 3 Co at 2.00 Å and 1 Ag at 2.18 Å, where O had 3 Co at 1.91 Å and 1 Ag at 2.12 Å. At a charge of 0, with one unpaired electron and 55% of the atoms' spin on three Co, it has 3 Co at 2.01 Å and 1 Ag at 2.16 Å, where O had 3 Co at 1.91 Å and 1 Ag at 2.12 Å.", "This method has missed carriers that trap themselves on low-spin Co in its oxides, so it may miss one on Co here, and a level near a band edge may in truth be deeper. At a charge of −1 the extra electrons spread widely from each of the search's usual starting structures that settled in PBEsol, whose conduction band lies too low. So four distorted starting structures were relaxed again at a k-point where that band lies 0.35 eV higher. None gave a settled structure with those electrons localised in the gap. A DX centre isn't ruled out.", "At a charge of 0 no state was found that holds the electron tightly, but it may well trap itself on Co, so that charge's energy and levels aren't settled.", "These numbers aren't settled, and are only for information. With the Fermi level at the valence-band top, the formation energy came out at 2.33 eV at a charge of 0. Counted from the valence-band top, the runs put the level (+1/0) at 2.69 eV.", "F₂ and O₂ are taken as no richer than at 1000 K and 1 bar, and all else is at 0 K. With the Fermi level less than 0.37 eV above the valence-band top its energy is below zero, so it would form until it had pushed the Fermi level back."], "on_the_method": {"known_error": "Twenty donors' levels were 0.15 eV from measured ones on average, but the seven deeper than 0.1 eV were 0.4 off and the worst 1.4; formation energies were 0.5 eV off for Schottky and Frenkel pairs, nearly all in halides, and a like calculation of neutral oxygen vacancies was 0.8 eV off."}}, "run_times": {"this_property": ["Our DFT code, r²SCAN single point (8 atoms, 128 k-points): 3 s on 4 vCPUs (AMD EPYC 9R45).", "Our DFT code, HSE06 single point with band energies (8 atoms, 300 k-points, bands at 4 k-points): 50 s on 16 vCPUs (Intel Xeon).", "Our DFT code, r²SCAN single point with band energies (8 atoms, 300 k-points, bands at 4 k-points): 6 s on 4 vCPUs (Intel Xeon).", "Our DFT code, r²SCAN DFPT Γ-point phonons, permittivity and Born charges with their ground state (8 atoms, 363 k-points, further k-points of its own for the field's response): 21 s on 16 vCPUs (AMD EPYC).", "pydefect, finite-size charge corrections, 9 runs: 2 s each on 4 vCPUs, summing to 18 s.", "Its runs, timed or not, include those on the perfect crystal, and any on an element, but not those behind its hull of competing phases."]}}